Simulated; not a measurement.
{"formula": "HfO2", "space_group": "Pbca", "property": "surface energy and band edges", "of": {"face": "(0 1 0)", "termination": "O, with Hf at 0.95 Å, O at 1.88 Å and O at 2.33 Å beneath it as cut"}, "method": {"name": "r²SCAN on a slab, with HSE06 for the band edges that are marked so", "program": "dft", "known_error": "In our tests on ten faces, ionisation energies were on average 0.4 eV off in HSE06 and 0.8 in r²SCAN, and up to 1.1 and 1.7 too low (MgO), and seven faces' affinities 0.3 and 0.4 eV off on average, and up to 0.9 and 1.2; the surface energy is untested."}, "notes": ["The band edges are the crystal's own, and leave out the face's states in the gap.", "The cut breaks 15.1 Hf–O (2.04 Å) bonds per nm², for the two new faces together.", "The slab is bare and stoichiometric. A learned potential (PET-OMat) chose its cut and starting positions, from which r²SCAN relaxed it, with its middle held. A reconstruction may have been missed.", "The values leave out spin–orbit coupling.", "The remaining notes are on the crystal's structure and ground state.", "The measured crystal that matches it was made under high pressure, and may be only metastable at normal pressure.", "A real form can lie above another if it is made at high pressure or temperature. DFT can also misrank two forms, as r²SCAN puts rutile above anatase, and hcp Co above bcc.", "The gap in r²SCAN is typically 20 to 30% too narrow, by our tests."], "structure": {"cell": {"a": 5.063, "b": 10.012, "c": 5.23}, "sites": [["Hf", "8c", 0.2453, 0.1155, 0.0351], ["O", "8c", 0.0023, 0.0229, 0.7385], ["O", "8c", 0.1275, 0.7102, 0.3742]], "relaxed_in": "r²SCAN", "starting_structure": "a measured one from the Crystallography Open Database", "slab": {"atoms": 72, "thickness_A": 30.0, "surface_cell": {"a": 5.06, "b": 5.23, "gamma": 90.0}}}, "values": {"surface_energy_J_per_m2": 2.07, "ionisation_energy_eV": 7.89, "electron_affinity_eV": 3.06, "ionisation_energy_hse06_eV": 8.66, "electron_affinity_hse06_eV": 2.69, "gap_at_face_eV": 4.34, "filled_surface_states_above_valence_top_eV": 0.48, "tensile_surface_stress_averaged_over_directions_N_per_m": -1.0, "outer_atoms_move_out_from_slab_middle_A": {"O": -0.01}}, "measured": ["Measured on HfO2 (phase not stated): electron affinity 2.5 eV."], "ground_state": {"method": "r²SCAN", "program": "dft", "energy_above_hull_meV_per_atom": 15, "magnetic_order": "none"}, "notes_on_the_results": {"notes": ["The remaining notes are on the crystal's structure and ground state.", "The crystal lies 15 meV per atom above another structure of this formula, a measured one (COD 1528988) in space group P2_1/c."]}, "run_times": {"this_property": ["The learned potential PET-OMat, first guess at the structure, which DFT may not use (24 atoms): 10 s on 4 vCPUs (Intel Xeon).", "The learned potential PET-OMat, screening and relaxations of candidate slabs, 4 runs: from 96 s (at most 128 atoms, 1 face) to 9.7 min (at most 128 atoms, 12 faces) on 16 vCPUs (AMD EPYC), summing to 19 min.", "r²SCAN relaxation in a fixed cell, 6 runs (cell with vacuum): from 39 s (48 atoms, 16 k-points, 6 steps) to 78 s (144 atoms, 6 k-points, 5 steps) on 16 vCPUs (AMD EPYC), summing to 5.9 min.", "r²SCAN single point, 5 runs (cell with vacuum): from 17 s (96 atoms, 2 k-points) to 56 s (144 atoms, 6 k-points) on 16 vCPUs (AMD EPYC), summing to 3.4 min.", "r²SCAN single point, 7 runs: from 11 s (24 atoms, 48 k-points) to 53 s (48 atoms, 6 k-points, cell with vacuum) on 4 vCPUs (AMD EPYC), summing to 3.9 min.", "r²SCAN single point with band energies, 3 runs (cell with vacuum): from 61 s (72 atoms, 8 k-points, bands at 18 k-points) to 3.6 min (144 atoms, 6 k-points, bands at 17 k-points) on 16 vCPUs (AMD EPYC), summing to 6.7 min.", "r²SCAN single point with band energies, 2 runs (24 atoms, bands at 1 k-point): 6 s (18 k-points) and 7 s (24 k-points) on 4 vCPUs (AMD EPYC).", "HSE06 single point with band energies (24 atoms, 18 k-points, bands at 2 k-points): 20 s on 16 vCPUs (AMD EPYC).", "HSE06 single point (96 atoms, 2 k-points, cell with vacuum): 14 min on 32 vCPUs (AMD EPYC).", "HSE06 single point, 2 runs (48 atoms, cell with vacuum): 6.5 min (9 k-points) and 14 min (6 k-points) on 16 vCPUs (AMD EPYC).", "Together these used 23 vCPU-hours.", "These runs were for 3 cuts of its faces together."]}}